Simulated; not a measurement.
{"formula": "Rb2LiPbCl5", "space_group": "Cmc2_1", "property": "relaxed structure and formation energy", "method": {"name": "r²SCAN+rVV10", "program": "dft"}, "notes": ["The values with spin–orbit coupling rest on a further run, with no atom moved. All the others leave it out. In our tests on four compounds of Pb, formation energies lay 0.12 eV per atom below measured enthalpies on average without the coupling, and 0.03 below with it.", "The hull is built from a list of measured and predicted phases of these elements, in the same method. Most of those were relaxed by a learned potential and then loosely by DFT, which in a few left the potential's cell as it was.", "Without spin–orbit coupling, which lowers free atoms of Tl, Pb, Bi and Po, the cohesive energy is too high.", "A label such as Rb1 counts that element's sites, in the structure's order.", "The formation energy is relative to bcc Rb, bcc Li, fcc Pb and Cl₂ molecules.", "Our list of phases has no other structure of this formula, so none was compared.", "Without spin–orbit coupling, the gap in r²SCAN+rVV10 of a halide of Tl or Pb is typically about 10% too narrow.", "With spin–orbit coupling a gap in r²SCAN+rVV10 is usually too narrow, so it needn't be nearer the real one than the gap without."], "values": {"formation_energy_eV_per_atom": -1.971, "energy_above_hull_meV_per_atom": 22, "cohesive_energy_eV_per_atom": 3.41, "band_gap_eV": 3.93, "gap_is_direct": false, "least_direct_gap_eV": 3.95, "density_g_per_cm3": 3.59, "volume_Å3_per_atom": 28.89, "magnetic_order": "none", "formation_energy_with_spin_orbit_eV_per_atom": -1.937, "band_gap_with_spin_orbit_eV": 3.4, "least_direct_gap_with_spin_orbit_eV": 3.44, "dimensions_of_bonding": 3, "is_polar": true, "nearest_neighbours_Å": {"Li–Cl": 2.28, "Pb–Cl": 2.74, "Rb–Cl": 3.19}, "neighbours": {"Rb1": "8 Cl at 3.19 to 3.67 Å", "Rb2": "8 Cl at 3.20 to 3.56 Å", "Li": "4 Cl (1 at 2.28, 2 at 2.40 and 1 at 2.53 Å) [LiCl₄, with angles of 101, 103, 110 and 128°]", "Pb": "6 Cl at 2.74 to 3.01 Å [PbCl₆ octahedron, angles 79 to 104°]", "Cl1": "2 Li at 2.40 Å (128° apart), 1 Pb at 3.01 Å and 2 Rb at 3.43 and 3.56 Å", "Cl2": "2 Pb at 2.91 Å (96° apart) and 3 Rb (1 at 3.33 and 2 at 3.35 Å)", "Cl3": "1 Li at 2.53 Å, 2 Pb at 2.95 Å and 3 Rb (1 at 3.50 and 2 at 3.67 Å)", "Cl4": "1 Pb at 2.74 Å and 4 Rb (2 at 3.24 and 2 at 3.31 Å)", "Cl5": "1 Li at 2.28 Å and 4 Rb (2 at 3.19 and 2 at 3.20 Å)"}, "shortest_distances_of_other_pairs_Å": {"Li–Pb": 3.78, "Rb–Li": 3.93}, "lowest_mixture_of_other_formulas": [{"formula": "Rb3PbCl5", "space_group": "Pnma", "share_of_atoms": 0.6, "formation_energy_eV_per_atom": -2.031, "structure_is_from": "the Materials Project"}, {"formula": "LiCl", "space_group": "Fm-3m", "share_of_atoms": 0.222, "formation_energy_eV_per_atom": -2.126, "structure_is_from": "the Materials Project"}, {"formula": "RbPb2Cl5", "space_group": "P2_1/c", "share_of_atoms": 0.178, "formation_energy_eV_per_atom": -1.698, "structure_is_by_analogy": true}], "energy_above_that_mixture_meV_per_atom": 22}, "structure": {"cell": {"a": 4.321, "b": 18.016, "c": 13.36}, "sites": [["Rb", "4a", 0, 0.1042, 0], ["Rb", "4a", 0, 0.1324, 0.3493], ["Li", "4a", 0, 0.4611, 0.264], ["Pb", "4a", 0, 0.1898, 0.6516], ["Cl", "4a", 0, 0.0251, 0.688], ["Cl", "4a", 0, 0.2887, 1.0088], ["Cl", "4a", 0, 0.3235, 0.3006], ["Cl", "4a", 0, 0.341, 0.6725], ["Cl", "4a", 0, 0.4878, 0.92]], "relaxed_in": "r²SCAN+rVV10", "before_relaxation": {"source": "a calculated one from the Alexandria database", "space_group": "Cmc2_1", "cell": {"a": 4.38, "b": 18.443, "c": 14.291}, "sites": [["Rb", "4a", 0, 0.0978, 0], ["Rb", "4a", 0, 0.1291, 0.3378], ["Li", "4a", 0, 0.4503, 0.2474], ["Pb", "4a", 0, 0.1965, 0.6371], ["Cl", "4a", 0, 0.0361, 0.6711], ["Cl", "4a", 0, 0.2881, 0.9989], ["Cl", "4a", 0, 0.3167, 0.2745], ["Cl", "4a", 0, 0.3464, 0.6631], ["Cl", "4a", 0, 0.4962, 0.8937]]}}, "notes_on_the_results": {"notes": ["DFT reaches this structure both by itself and after a learned potential has taken the relaxation's first steps. No distortion of lower symmetry was looked for, except any that an order of spins or orbitals brings, so the crystal may be unstable against one.", "Through its 4 Cl, Li shares edges with 2 Pb, and corners with 2 Li (Li–Cl–Li 128°). Through its 6 Cl, Pb shares edges with 2 Li and 2 Pb. That count leaves out Rb.", "No moments survive from a start with parallel spins.", "The band gap is indirect, from a point near k = (0.28, 0.96, 0) to a point near k = (0, 0.5, 0). The least direct gap lies at the zone-boundary point k = (0, 1, 0). Here k is in the reciprocal axes of the conventional cell."], "on_the_method": {"known_error": "On compounds with a large volume per atom in our tests, it missed measured formation enthalpies by 0.06 eV per atom and volumes by 1.7% on average. Its competing phases and elements may have used any of our builds. Put on one zero, their energies agreed within 0.13 meV per atom in nine of ten, but about one magnetic run in fifty ended in another state."}}, "run_times": {"relaxation_and_ground_state": ["The learned potential PET-MAD, first guess at the structure, which DFT may not use (18 atoms): 18 s on 4 vCPUs (AMD EPYC).", "r²SCAN+rVV10 single point, 3 runs (18 atoms, 20 k-points): from 23 s to 51 s (spin-polarised) on 4 vCPUs (Intel Xeon), summing to 2.0 min.", "r²SCAN+rVV10 single point (18 atoms, 80 k-points): 12 s on 16 vCPUs (Intel Xeon).", "r²SCAN+rVV10 relaxation, 3 runs (18 atoms): from 9 s (20 k-points, 7 steps) to 15 s (20 k-points, 2 steps) on 16 vCPUs, summing to 38 s.", "r²SCAN+rVV10 single point with band energies, 3 runs (18 atoms, 20 k-points): from 6 s (bands at 14 k-points) to 18 s (bands at 55 k-points) on 16 vCPUs, summing to 31 s.", "r²SCAN+rVV10+SOC single point with band energies, 2 runs (18 atoms, 20 k-points): 20 s (bands at 13 k-points) and 34 s (with a search for the band edges over many further k-points) on 16 vCPUs.", "Together these used 45 vCPU-minutes."]}}